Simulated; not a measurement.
{"formula": "Sc3As2", "space_group": "P4/m", "property": "electric field gradients and quadrupole couplings", "method": {"name": "r²SCAN", "program": "dft", "known_error": "In our tests on 74 crystals, none a known magnet or with a U, 83 quadrupole couplings lay typically 10% from the measured ones, but small ones can be far off, and in four salts with nearly degenerate d orbitals Fe's Mössbauer splittings were mostly 1.6 to 3 times too large."}, "notes": ["The gradients are for atoms at rest. Vzz is the tensor's principal value of largest size. A coupling is the size of eQVzz/h, for the isotope's tabulated quadrupole moment Q (Stone, IAEA, INDC(NDS)-0833, 2021). A site's number counts its element's sites in the structure's order.", "The gradients are those of the magnetic state, whose order, uneven filling of the orbitals or slight distortion can give a site a gradient or an asymmetry that the structure's symmetry forbids. Where it makes a site's atoms differ, the largest is given. An NQR line leaves out the hyperfine field of that order, which would split it.", "The remaining notes are on the crystal's structure and ground state.", "A real form can lie above another if it is made at high pressure or temperature. DFT can also misrank two forms, as r²SCAN puts rutile above anatase, and hcp Co above bcc."], "caution": "The crystal's structure or ground state is in some doubt; see the notes after the results.", "structure": {"cell": {"a": 10.345, "c": 3.866}, "sites": [["Sc", "1a", 0, 0, 0], ["Sc", "1d", 0.5, 0.5, 0.5], ["Sc", "2e", 0, 0.5, 0], ["Sc", "4j", 0.3071, 0.3649, 0], ["Sc", "4k", 0.1046, 0.7825, 0.5], ["As", "4j", 0.081, 0.246, 0], ["As", "4k", 0.2239, 0.5496, 0.5]], "relaxed_in": "r²SCAN", "starting_structure": "a calculated one from the Materials Project"}, "values": {"sites": {"Sc1": {"Vzz_1e21_V_per_m2": -0.91, "asymmetry": 0.0, "isotope": "45Sc", "quadrupole_coupling_size_MHz": 4.85, "highest_NQR_line_MHz": 1.04}, "Sc2": {"Vzz_1e21_V_per_m2": -4.43, "asymmetry": 0.0, "isotope": "45Sc", "quadrupole_coupling_size_MHz": 23.6, "highest_NQR_line_MHz": 5.05}, "Sc3": {"Vzz_1e21_V_per_m2": -3.98, "asymmetry": 0.7, "isotope": "45Sc", "quadrupole_coupling_size_MHz": 21.2, "highest_NQR_line_MHz": 4.3}, "Sc4": {"Vzz_1e21_V_per_m2": -2.87, "asymmetry": 0.6, "isotope": "45Sc", "quadrupole_coupling_size_MHz": 15.3, "highest_NQR_line_MHz": 3.15}, "Sc5": {"Vzz_1e21_V_per_m2": -2.03, "asymmetry": 0.37, "isotope": "45Sc", "quadrupole_coupling_size_MHz": 10.8, "highest_NQR_line_MHz": 2.28}, "As1": {"Vzz_1e21_V_per_m2": -3.63, "asymmetry": 0.02, "Vzz_axis": "at right angles to c", "isotope": "75As", "quadrupole_coupling_size_MHz": 27.3, "highest_NQR_line_MHz": 13.7}, "As2": {"Vzz_1e21_V_per_m2": 4.85, "asymmetry": 0.62, "Vzz_axis": "at right angles to c", "isotope": "75As", "quadrupole_coupling_size_MHz": 36.5, "highest_NQR_line_MHz": 19.4}}}, "ground_state": {"method": "r²SCAN", "program": "dft", "energy_above_hull_meV_per_atom": 45, "magnetic_order": "ferromagnetic"}, "notes_on_the_results": {"notes": ["By Löwdin's projections, As1's p orbital along the axis of Vzz holds 1.41 electrons, and the two across it 1.39 each on average; As2's p orbital along the axis of Vzz holds 1.38 electrons, and the two across it 1.41 each on average. These counts move charge from anions to cations, so they compare only between sites with like neighbours, and to about 0.03 electron. In our tests an imbalance of under 0.2 electron followed the gradient poorly.", "At Sc1, Sc2, Sc3, Sc4 and Sc5, a coarser mesh of k-points may change the gradient by up to a quarter, or by 0.04 × 10²¹ V/m² where it is small.", "The remaining notes are on the crystal's structure and ground state.", "The crystal lies 45 meV per atom above another structure of this formula, one from the Materials Project in space group Pnma.", "DFT often gives a metal weak moments that the real one lacks, so this one's may not be real."]}, "run_times": {"this_property": ["r²SCAN single point with electric field gradients, 2 runs (20 atoms, spin-polarised): 63 s (224 k-points) and 93 s (450 k-points) on 16 vCPUs (AMD EPYC).", "r²SCAN single point (20 atoms, 224 k-points, spin-polarised): 94 s on 16 vCPUs (AMD EPYC).", "Together these used 67 vCPU-minutes."]}}